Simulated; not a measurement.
{"formula": "CaMgF4", "space_group": "P4/nbm", "property": "relaxed structure and formation energy", "method": {"name": "r²SCAN", "program": "dft", "known_error": "On oxides and halides in our tests, it missed measured formation enthalpies by 0.07 eV per atom and volumes by 1% on average. Its competing phases and elements may have used any of our builds. Put on one zero, their energies agreed within 0.13 meV per atom in nine of ten, but about one magnetic run in fifty ended in another state."}, "notes": ["A learned potential took the relaxation's first steps, and DFT finished it. No distortion of lower symmetry was looked for, except any that an order of spins or orbitals brings, so the crystal may be unstable against one.", "The hull is built from a list of measured and predicted phases of these elements, in the same method. Most of those were relaxed by a learned potential and then loosely by DFT, which in a few left the potential's cell as it was.", "The formation energy is relative to fcc Ca, hcp Mg and F₂ molecules.", "The gap of a halide in r²SCAN is typically 25 to 35% too narrow, by our tests."], "values": {"formation_energy_eV_per_atom": -3.985, "energy_above_hull_meV_per_atom": 55, "cohesive_energy_eV_per_atom": 5.2, "band_gap_eV": 7.93, "gap_is_direct": true, "least_direct_gap_eV": 7.93, "density_g_per_cm3": 3.17, "volume_Å3_per_atom": 12.24, "magnetic_order": "none", "dimensions_of_bonding": 3, "is_polar": false, "nearest_neighbours_Å": {"Mg–F": 1.92, "Ca–F": 2.34}, "neighbours": {"Ca": "8 F at 2.34 Å", "Mg": "8 F (4 at 1.92 and 4 at 2.65 Å)", "F": "2 Mg at 1.92 and 2.65 Å and 2 Ca at 2.34 Å"}, "shortest_distances_of_other_pairs_Å": {"Ca–Mg": 3.71, "Ca–Ca": 3.78, "Mg–Mg": 3.78}, "lowest_mixture_of_other_formulas": [{"formula": "CaF2", "space_group": "Fm-3m", "share_of_atoms": 0.5, "formation_energy_eV_per_atom": -4.245, "structure_is_from": "the Materials Project"}, {"formula": "MgF2", "space_group": "P4_2/mnm", "share_of_atoms": 0.5, "formation_energy_eV_per_atom": -3.835, "structure_is_from": "the Materials Project"}], "energy_above_that_mixture_meV_per_atom": 55}, "structure": {"origin_choice": 2, "cell": {"a": 5.349, "c": 5.132}, "sites": [["Ca", "2a", 0.25, 0.25, 0], ["Mg", "2d", 0.75, 0.25, 0.5], ["F", "8m", 0.0581, 0.9419, 0.2551]], "relaxed_in": "r²SCAN", "before_relaxation": {"source": "a calculated one from the Alexandria database", "space_group": "P4/nbm", "origin_choice": 2, "cell": {"a": 5.432, "c": 5.196}, "sites": [["Ca", "2a", 0.25, 0.25, 0], ["Mg", "2d", 0.75, 0.25, 0.5], ["F", "8m", 0.0591, 0.9409, 0.2549]]}}, "notes_on_the_results": {"notes": ["Through its 8 F, Ca shares edges with 4 Ca and 8 Mg. Through its 8 F, Mg shares edges with 8 Ca and 4 Mg.", "Another structure of this formula, one from Alexandria in space group C2/c, lies 18 meV per atom below the crystal. That structure has a formation energy of −4.004 eV per atom and 12.2 Å³ per atom, and is listed with 12 atoms in its primitive cell. On its own mesh of k-points, that structure's gap is 7.9 eV in r²SCAN.", "No moments survive from a start with parallel spins.", "The band gap is direct, at Γ."]}, "run_times": {"relaxation_and_ground_state": ["The learned potential PET-MAD, first guess at the structure, which DFT may not use (12 atoms): 15 s on 4 vCPUs (AMD EPYC).", "r²SCAN single point, 2 runs (12 atoms): 7 s (250 k-points) and 10 s (54 k-points, spin-polarised) on 4 vCPUs (AMD EPYC).", "r²SCAN relaxation (12 atoms, 54 k-points, 6 steps): 12 s on 4 vCPUs (AMD EPYC).", "r²SCAN single point with band energies, 2 runs (12 atoms, 54 k-points): 5 s (bands at 10 k-points) and 12 s (bands at 62 k-points) on 4 vCPUs (AMD EPYC).", "Together these used 4.1 vCPU-minutes."]}}